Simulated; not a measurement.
{"formula": "Ba2TiO3(TeO3)", "space_group": "R3", "property": "lattice thermal conductivity", "of": {"temperature_K": 300}, "method": {"name": "the phonons' Boltzmann equation by relaxation times, with three-phonon and isotope scattering, and wave-like tunnelling between branches, on forces from r²SCAN", "program": "The DFT code and phono3py 4.13, with our own scripts for the force constants", "known_error": "In our tests near 300 K, some in PBEsol, crystals that were too anharmonic for this method or had imaginary modes came out at 0.3 to 4 times the measured value."}, "notes": ["The crystal is taken as perfectly ordered, and any mixing of its elements on one kind of site, as in a solid solution, would usually lower the conductivity, and greatly if their masses differ widely.", "An element's sites are numbered in the order in which the structure lists them.", "Wavevectors q are in the reciprocal axes of the conventional cell.", "The values leave out spin–orbit coupling.", "The remaining notes are on the crystal's structure and ground state.", "The gap in r²SCAN is typically 20 to 30% too narrow, by our tests."], "caution": "Some of these results are doubtful; see the notes after them.", "values": {"conductivity_W_per_m_K": null}, "structure": {"cell": {"a": 5.92, "c": 15.01}, "sites": [["Ba", "3a", 0, 0, 0], ["Ba", "3a", 0, 0, 0.4925], ["Ti", "3a", 0, 0, 0.7446], ["Te", "3a", 0, 0, 0.2422], ["O", "9b", 0.1521, 0.8125, 0.842], ["O", "9b", 0.1506, 0.3578, 0.3545]], "relaxed_in": "r²SCAN", "starting_structure": "a calculated one from the Alexandria database"}, "ground_state": {"method": "r²SCAN", "program": "dft", "energy_above_hull_meV_per_atom": 102, "magnetic_order": "none"}, "notes_on_the_results": {"notes": ["The conductivity isn't settled, since the fitted force constants give imaginary phonons, among them a long sound wave of 5i cm⁻¹ at q = (1/12, 0, 1/3) (in the Brillouin zone of R3), moving the atoms mostly perpendicular to c, with 48% of its kinetic energy on Ba (25% on Ba2 and 23% on Ba1), 24% on Te and 19% on O (12% on O1), which may be the fit's error or a real instability.", "With the imaginary modes simply left out, phono3py gives 1.2 W/(m K) at 300 K, as a mean over directions, with principal values from 1.1 to 1.3. That is by relaxation times and tunnelling, and without four-phonon scattering. It may be far off, and counts as no value. In our test in DFT, five real crystals with modes of up to 110i cm⁻¹ came out at 0.3 to 1.9 times their measured conductivities.", "A separate calculation of its harmonic spectrum, by frozen waves, found no imaginary mode at its own wavevectors."]}, "run_times": {"this_property": ["Drawing of randomly displaced supercells: 2 s on 4 vCPUs (AMD EPYC).", "r²SCAN single point, 132 runs: from 7 s (30 atoms, 4 k-points) to 23 s (40 atoms, 2×2×2 k-mesh) on 4 vCPUs, summing to 34 min.", "r²SCAN single point, 14 runs (50 atoms): from 5 s to 16 s (both of those: 2×2×2 k-mesh) on 16 vCPUs, summing to 2.3 min.", "r²SCAN DFPT permittivity and Born charges with their ground state (10 atoms, 4×4×4 k-mesh, further k-points of its own for the field's response): 11 s on 16 vCPUs (Intel Xeon).", "phono3py, harmonic phonons, after a fit of force constants to given forces (10 atoms, 1,089 q-points): 67 s on 16 vCPUs (AMD EPYC).", "phono3py, phonon Boltzmann transport by relaxation times with three-phonon scattering, after a fit of force constants to given forces (10 atoms, 1,089 q-points): 3.8 min on 16 vCPUs (AMD EPYC).", "Together these used 4.3 vCPU-hours."]}}